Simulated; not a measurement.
{"formula": "BaThBr6", "space_group": "Pmma", "property": "one free layer's structure and bands, and the energy to peel it off the crystal", "method": {"name": "r²SCAN+rVV10, with HSE06 for the gap that is marked so", "program": "dft", "known_error": "In our tests its exfoliation energies lay within the wide scatter of measurements for three crystals and 35% under the one measurement for a fourth, the gaps of 11 monolayers were on average a fifth narrower than tunnelling spectra give on a substrate (which itself narrows them), and the ionisation energies of three dichalcogenides were within 0.15 eV of the usual values on a substrate, so that with the narrow gaps their affinities came out 0.4 to 0.6 eV too large, while wide-gap BN's ionisation energy was 1.5 eV too small. Those tests were all without HSE06."}, "notes": ["X lies along the layer's a, and Y along its b.", "The layer's other figures leave out spin–orbit coupling.", "The shortest contact between the crystal's layers is Br–Br.", "The layer was relaxed with about 14 Å of vacuum between its images, keeping its symmetry, and wasn't tested for distortions or unstable vibrations. Its cell is converged to about 0.3% by its stress, with any steps made between relaxations in fixed cells.", "The space group and the ground state are the bulk crystal's, as are the sizes of the errors in the later notes, though their warnings about the method hold for the layer too.", "The remaining notes are on the crystal's structure and ground state.", "The gap of a halide in r²SCAN+rVV10 is typically 25 to 35% too narrow, by our tests.", "With spin–orbit coupling a gap in r²SCAN+rVV10 is usually too narrow, so it needn't be nearer the real one than the gap without."], "caution": "Some of these results are doubtful; see the notes after them.", "structure": {"free_layer": {"layer_group_in_its_standard_setting": "pmma", "cell": {"a": 4.474, "b": 9.454, "gamma": 90.0}, "columns": ["element", "x", "y", "height_Å"], "atoms": [["Ba", 0.0, 0.25, -2.855], ["Ba", 0.0, 0.75, 2.855], ["Th", 0.5, 0.75, -2.75], ["Th", 0.5, 0.25, 2.75], ["Br", 0.0, 0.75, -4.745], ["Br", 0.5, 0.0378, -4.181], ["Br", 0.5, 0.4622, -4.181], ["Br", 0.0, 0.5704, -1.616], ["Br", 0.0, 0.9296, -1.616], ["Br", 0.5, 0.25, -0.478], ["Br", 0.5, 0.75, 0.478], ["Br", 0.0, 0.0704, 1.616], ["Br", 0.0, 0.4296, 1.616], ["Br", 0.5, 0.5378, 4.181], ["Br", 0.5, 0.9622, 4.181], ["Br", 0.0, 0.25, 4.745]], "relaxed_in": "r²SCAN+rVV10"}, "bulk_crystal": {"cell": {"a": 9.434, "b": 4.545, "c": 11.584}, "sites": [["Ba", "2e", 0.25, 0, 0.2472], ["Th", "2f", 0.25, 0.5, 0.7682], ["Br", "2e", 0.25, 0, 0.5899], ["Br", "2f", 0.25, 0.5, 0.0405], ["Br", "4i", 0.0717, 0, 0.8622], ["Br", "4j", 0.0366, 0.5, 0.3497]], "relaxed_in": "r²SCAN+rVV10", "starting_structure": "a calculated one from the Materials Project"}}, "values": {"exfoliation_energy_meV_per_Å2": 14.7, "exfoliation_energy_meV_per_atom": 39, "layer_band_gap_eV": 3.03, "layer_gap_is_direct": null, "layer_least_direct_gap_eV": 3.06, "layer_least_direct_gap_at": "Γ", "layer_band_gap_hse06_eV": 4.05, "layer_band_gap_with_spin_orbit_eV": 2.89, "layer_ionisation_energy_eV": 7.0, "layer_electron_affinity_eV": 3.97, "layer_magnetic_order": "none", "layer_thickness_between_outermost_nuclei_Å": 9.49, "layer_strain_when_freed_percent": {"least": -1.6, "greatest": 0.2}, "layer_spacing_in_the_crystal_Å": 11.58, "shortest_contact_between_layers_Å": 3.55}, "ground_state": {"method": "r²SCAN+rVV10", "program": "dft", "energy_above_hull_meV_per_atom": 45, "magnetic_order": "none"}, "notes_on_the_results": {"notes": ["The layer's gap comes out indirect, with its valence top at Γ and its conduction bottom at X, but by under 0.1 eV, too little for the method to settle.", "In HSE06, by the DFT code, at the same positions and without spin–orbit coupling, the layer's gap is 4.05 eV, direct or nearly so. The crystal's gap in HSE06 is 4.00 eV.", "In the DFT code's r²SCAN+rVV10, the layer's gap is 2.89 eV with spin–orbit coupling and 3.03 eV without."]}, "run_times": {"this_property": ["r²SCAN+rVV10 single point, 8 runs (16 atoms): from 14 s (45 k-points) to 22 s (15 k-points, cell with vacuum) on 4 vCPUs (AMD EPYC), summing to 2.4 min.", "r²SCAN+rVV10 single point, 8 runs (16 atoms, 45 k-points): 6 to 11 s each on 16 vCPUs (AMD EPYC), summing to 64 s.", "r²SCAN+rVV10 relaxation in a fixed cell, 4 runs (16 atoms, 15 k-points, cell with vacuum): from 13 s (5 steps) to 20 s (7 steps) on 16 vCPUs (AMD EPYC), summing to 60 s.", "r²SCAN+rVV10 single point with band energies, 4 runs (16 atoms, 15 k-points, cell with vacuum): from 13 s (bands at 16 k-points) to 21 s (bands at 40 k-points) on 16 vCPUs (AMD EPYC), summing to 68 s.", "HSE06 single point with band energies (16 atoms, 8 k-points, bands at 2 k-points, cell with vacuum): 35 s on 32 vCPUs (AMD EPYC).", "HSE06 single point with band energies (16 atoms, 20 k-points, bands at 2 k-points): 25 s on 16 vCPUs (AMD EPYC).", "r²SCAN+rVV10+SOC single point with band energies, 2 runs (16 atoms, 15 k-points, cell with vacuum): 43 s (with a search for the band edges over many further k-points) and 2.6 min (bands at 13 k-points) on 16 vCPUs (AMD EPYC).", "Together these used 2.3 vCPU-hours."]}}